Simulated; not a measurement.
{"formula": "La2GaSb4", "space_group": "P-4m2", "property": "relaxed structure and formation energy", "method": {"name": "r²SCAN+rVV10", "program": "dft"}, "notes": ["A learned potential took the relaxation's first steps, and DFT finished it. No distortion of lower symmetry was looked for, except any that an order of spins or orbitals brings, so the crystal may be unstable against one.", "The values with spin–orbit coupling rest on a further run, with no atom moved. All the others leave it out.", "The hull is built from a list of measured and predicted phases of these elements, in the same method. Most of those were relaxed by a learned potential and then loosely by DFT, which in a few left the potential's cell as it was.", "The states at the Fermi level are averaged over about 0.1 eV.", "A label such as Sb1 counts that element's sites, in the structure's order.", "The formation energy is relative to double hcp La, α-Ga and rhombohedral Sb.", "Our list of phases has no other structure of this formula, so none was compared."], "values": {"formation_energy_eV_per_atom": -0.907, "energy_above_hull_meV_per_atom": 33, "cohesive_energy_eV_per_atom": 4.15, "band_gap_eV": 0.0, "states_at_fermi_level_per_eV_per_atom": 0.27, "unenhanced_sommerfeld_coefficient_mJ_per_K2_per_mol_of_atoms": 0.64, "density_g_per_cm3": 6.82, "volume_Å3_per_atom": 29.04, "magnetic_order": "none", "formation_energy_with_spin_orbit_eV_per_atom": -0.909, "band_gap_with_spin_orbit_eV": 0.0, "states_at_fermi_level_with_spin_orbit_per_eV_per_atom": 0.27, "dimensions_of_bonding": 3, "is_polar": false, "nearest_neighbours_Å": {"Ga–Sb": 2.71, "Sb–Sb": 3.12, "La–Sb": 3.32}, "neighbours": {"La": "8 Sb (4 at 3.32 and 4 at 3.34 Å) and 2 Ga at 3.50 Å", "Ga": "4 Sb at 2.71 Å and 4 La at 3.50 Å", "Sb1": "4 Sb at 3.12 Å and 4 La at 3.34 Å", "Sb2": "4 Sb at 3.12 Å and 4 La at 3.34 Å", "Sb3": "2 Ga at 2.71 Å (109° apart) and 4 La at 3.32 Å"}, "lowest_mixture_of_other_formulas": [{"formula": "LaSb2", "space_group": "Cmce", "share_of_atoms": 0.429, "formation_energy_eV_per_atom": -1.043, "structure_is_from": "the Materials Project"}, {"formula": "GaSb", "space_group": "F-43m", "share_of_atoms": 0.286, "formation_energy_eV_per_atom": -0.206, "structure_is_from": "the Materials Project"}, {"formula": "LaSb", "space_group": "Fm-3m", "share_of_atoms": 0.286, "formation_energy_eV_per_atom": -1.52, "structure_is_from": "the Materials Project"}], "energy_above_that_mixture_meV_per_atom": 33}, "structure": {"cell": {"a": 4.408, "c": 10.461}, "sites": [["La", "2g", 0, 0.5, 0.2595], ["Ga", "1a", 0, 0, 0], ["Sb", "1c", 0.5, 0.5, 0.5], ["Sb", "1d", 0, 0, 0.5], ["Sb", "2g", 0, 0.5, 0.8486]], "relaxed_in": "r²SCAN+rVV10", "before_relaxation": {"source": "a calculated one from the Alexandria database", "space_group": "P-4m2", "cell": {"a": 4.452, "c": 10.452}, "sites": [["La", "2g", 0, 0.5, 0.2579], ["Ga", "1a", 0, 0, 0], ["Sb", "1c", 0.5, 0.5, 0.5], ["Sb", "1d", 0, 0, 0.5], ["Sb", "2g", 0, 0.5, 0.8441]]}}, "notes_on_the_results": {"notes": ["The relaxed crystal is itself among the listed phases, one from Alexandria.", "No moments survive from a start with parallel spins."], "on_the_method": {"known_error": "On compounds with a large volume per atom in our tests, it missed measured formation enthalpies by 0.06 eV per atom and volumes by 1.7% on average. Its competing phases and elements may have used any of our builds. Put on one zero, their energies agreed within 0.13 meV per atom in nine of ten, but about one magnetic run in fifty ended in another state."}}, "run_times": {"relaxation_and_ground_state": ["The learned potential PET-MAD, first guess at the structure, which DFT may not use (7 atoms): 13 s on 4 vCPUs (AMD EPYC).", "r²SCAN+rVV10 single point, 4 runs (7 atoms): from 9 s (192 k-points, light settings) to 17 s (192 k-points, spin-polarised, light settings) on 4 vCPUs (AMD EPYC), summing to 58 s.", "r²SCAN+rVV10 relaxation (7 atoms, 196 k-points, 5 steps): 11 s on 16 vCPUs (AMD EPYC).", "r²SCAN+rVV10 single point with band energies (7 atoms, 256 k-points, bands at 121 k-points): 11 s on 16 vCPUs (AMD EPYC).", "r²SCAN+rVV10 single point with density of states (7 atoms, 147 k-points, 1,176-point k-mesh for the density of states): 14 s on 16 vCPUs (AMD EPYC).", "r²SCAN+rVV10+SOC single point with density of states (7 atoms, 147 k-points, 1,176-point k-mesh for the density of states): 24 s on 16 vCPUs (AMD EPYC).", "Together these used 21 vCPU-minutes."]}}